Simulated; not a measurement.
{"formula": "Ti2GeC", "space_group": "P6_3/mmc", "property": "the elastic constants, and the bulk, shear and Young's moduli", "method": {"name": "small strains, starting from the crystal as relaxed in MS2", "program": "VASP 6.6.1", "run_in": "MS2", "as_run": ["VASP strained the relaxed crystal, in MS2."], "in_general": "The cell is strained slightly along each independent direction, its atoms are relaxed, and the elastic constants are read from the stresses, in the ground state's own method and magnetic order. The moduli are Hill's means for a dense polycrystal at 0 K. They say how a perfect crystal gives at first, and nothing of when it yields or breaks. Our DFT code, VASP or ABINIT gives the forces and stresses, and our own scripts fit the constants to them. Outside our DFT code they also relax the atoms, and they correct VASP's stress for its cutoff."}, "notes": ["VASP strained the relaxed crystal, in MS2."], "structure": {"cell": {"a": 3.069, "c": 12.882}, "sites": [["Ti", "4f", "1/3", "2/3", 0.5898], ["Ge", "2c", "1/3", "2/3", 0.25], ["C", "2a", 0, 0, 0]], "relaxed_in": "MS2", "starting_structure": "a calculated one from the Materials Project"}, "values": {"bulk_modulus_in_GPa": 170, "shear_modulus_in_GPa": 119, "Young's_modulus_in_GPa": 289}, "notes_on_the_results": {"notes": ["Elastic constants in GPa (atoms relaxed under strains of about 2%, x along a and y in the plane of a and b): C₁₁ = 314, C₁₂ = 81.9, C₁₃ = 106, C₃₃ = 318, C₄₄ = 131.", "A polycrystal, by Hill's mean: bulk modulus 170 GPa, shear modulus 119 GPa, Young's modulus 289 GPa, Poisson's ratio 0.22."]}, "run_times": {"this_calculation": ["The learned potential PET-OMat, finite-difference Hessian to precondition DFT's relaxation, 4 runs (8 atoms): 8 to 14 s each on 4 vCPUs (AMD EPYC), summing to 43 s.", "VASP, MS2 relaxation in a fixed cell for the elastic constants, 2 runs (8 atoms, 2,904 k-points, 3 steps): 12 to 15 min each on 16 vCPUs.", "VASP, MS2 relaxation in a fixed cell for the elastic constants, 2 runs (8 atoms, 2,904 k-points): 50 min (3 steps) and 91 min (4 steps) on 32 vCPUs (AMD EPYC).", "Together these used 83 vCPU-hours."]}}